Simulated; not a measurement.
{"formula": "Ca4AsPO", "space_group": "I4mm", "property": "point defect", "of": {"defect": "Se on As's site"}, "method": {"name": "HSE06 supercell at one k-point, with the atoms held where r²SCAN left them after a search in PBEsol, and corrected for its size", "program": "VASP 6.6.1, with our DFT code for the band gap and the permittivities, and pydefect 0.10.1 for the correction"}, "notes": ["Charges from +1 to −1 were calculated, in a supercell of 49 atoms whose images lie 10.1 Å apart. There, at one mean-value k-point, away from Γ, VASP relaxed ten defect structures with PBEsol, and then, with r²SCAN, the best at each charge that the defect held. A relaxation stops, often at its first step in the second functional, once it is predicted to gain under 4 meV more in the first or 8 meV in the second, and that gain is counted. One that runs out of steps may have up to 50 meV left. The size correction (after Kumagai and Oba) uses a static permittivity of 21 to 24 by axis.", "Only the nearest neighbours are listed, so longer bonds may be left out.", "A shallow level's depth isn't the hybrid's own, since the model takes its mass and permittivity from the study in r²SCAN.", "The remaining notes are on the crystal's structure and ground state.", "The gap in r²SCAN is typically 20 to 30% too narrow, by our tests."], "caution": "Some of these results are doubtful; see the notes after them.", "structure": {"cell": {"a": 4.508, "c": 15.245}, "sites": [["Ca", "2a", 0, 0, 0], ["Ca", "2a", 0, 0, 0.3455], ["Ca", "4b", 0, 0.5, 0.1679], ["As", "2a", 0, 0, 0.8071], ["P", "2a", 0, 0, 0.5342], ["O", "2a", 0, 0, 0.164]], "relaxed_in": "r²SCAN", "starting_structure": "a calculated one from the Alexandria database"}, "values": {"host_band_gap_eV": 2.03, "stable_charges": [1, 0], "transition_levels": [{"charges": "+1/0", "above_valence_band_eV": 2.03, "below_conduction_band_eV": 0.0, "kind": "shallow donor"}]}, "ground_state": {"method": "r²SCAN", "program": "our DFT code", "energy_above_hull_meV_per_atom": 1, "magnetic_order": "none"}, "notes_on_the_results": {"notes": ["VASP then ran HSE06 on two of the defect's structures and on the perfect cell, with the atoms held. Those are the states that were stable in r²SCAN or might become so, and the hybrid hasn't tested any other charge. The valence-band top is the perfect cell's highest level, moved by r²SCAN's step from its k-point to the true top, and the gap of 2.0 eV is HSE06's by our DFT code.", "As the Fermi level rises through the gap, the defect's charge goes from +1 to 0. (+1/0) is shallow: no deeper state of its electron was found, and a hydrogen-like model with a calculated band mass of 0.32 free-electron masses binds it by under 0.01 eV. No negative state was found to be stable in the gap.", "Counting from the valence-band top, the study from r²SCAN's energies, in the same gap, has (+1/0) shallow, under 0.01 eV from the conduction-band bottom by a hydrogen-like model.", "At a charge of +1, it has 9 Ca at 2.98 to 3.36 Å, where As had 9 Ca at 2.94 to 3.24 Å.", "In HSE06 some of the charge is in a band at a charge of 0, so that state is left out.", "At a charge of −1 the extra electrons spread widely from each of the search's usual starting structures that settled in PBEsol, whose conduction band lies too low. So four distorted starting structures were relaxed again at a k-point where that band lies 0.49 eV higher. None gave a settled structure with those electrons localised in the gap. A DX centre isn't ruled out.", "These further numbers aren't settled. A state at a charge of 0 isn't counted, since some of the charge is in a band. If it is counted, then by HSE06's own states, at +1 and 0, (+1/0) lies 0.19 eV inside the conduction band. The energy of so spread an electron depends on the cell. At its one k-point, the perfect crystal's lowest empty level lies 0.44 eV above the conduction-band bottom, and the electron gains up to 0.12 eV by exchange with itself."], "on_the_method": {"known_error": "Twenty donors' levels were 0.13 eV from measured ones on average, but the eight deeper than 0.1 eV were 0.3 off and the worst 1.2."}}, "run_times": {"this_property": ["Our DFT code, r²SCAN single point (7 atoms, 75 k-points): 5 s on 4 vCPUs (Intel Xeon).", "Our DFT code, HSE06 single point with band energies (7 atoms, 75 k-points, bands at 1 k-point): 16 s on 16 vCPUs (AMD EPYC).", "Our DFT code, r²SCAN single point with band energies (7 atoms, 147 k-points, bands at 4 k-points): 6 s on 4 vCPUs (Intel Xeon).", "Our DFT code, r²SCAN DFPT Γ-point phonons, permittivity and Born charges with their ground state (7 atoms, 100 k-points, 600-point k-mesh for the density and further k-points of its own for the field's response): 45 s on 16 vCPUs (Intel Xeon).", "pydefect, finite-size charge corrections, 10 runs: 2 to 4 s each on 4 vCPUs, summing to 29 s.", "Its runs, timed or not, include those on the perfect crystal, and the semilocal search for the defect's structures."]}}